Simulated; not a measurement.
{"formula": "Ba3Ca2Mg3", "space_group": "Immm", "property": "plasma frequency and Fermi velocity", "method": {"name": "r²SCAN", "program": "The DFT code and BoltzTraP2 26.3.1", "known_error": "In our tests on 28 metals, its plasma frequencies missed the measured ones by 13% in the median and were mostly too high, most of all in the magnets Fe and FeSn, at 1.7 and 2.6 times the measured."}, "notes": ["BoltzTraP2 interpolated the bands from 278 irreducible k-points. The sums over the Fermi surface are at 300 K, without spin–orbit coupling. The plasma frequency is Drude's, unscreened. All electrons are taken to have one mean free path λ, which isn't calculated. Correlations that make electrons heavier are left out.", "These are the figures of the magnetic order that is given, and can change much with that order."], "caution": "The crystal's structure or ground state is in some doubt; see the notes after the results.", "structure": {"cell": {"a": 4.232, "b": 6.334, "c": 25.418}, "sites": [["Ba", "2a", 0, 0, 0], ["Ba", "4j", 0.5, 0, 0.3783], ["Ca", "4i", 0, 0, 0.2324], ["Mg", "2c", 0.5, 0.5, 0], ["Mg", "4j", 0.5, 0, 0.1248]], "relaxed_in": "r²SCAN", "starting_structure": "a calculated one from the Alexandria database"}, "values": {"plasma_frequency_eV": 2.53, "rms_fermi_velocity_1e5_m_per_s": 3.73, "resistivity_times_mean_free_path_1e-16_ohm_m2": 31.7, "lowest_plasma_frequency_eV": 2.2, "highest_plasma_frequency_eV": 3.0, "resistivity_times_mean_free_path_along_best_axis_1e-16_ohm_m2": 23.2, "resistivity_times_mean_free_path_along_worst_axis_1e-16_ohm_m2": 43.5}, "ground_state": {"method": "r²SCAN", "program": "dft", "energy_above_hull_meV_per_atom": 44, "magnetic_order": "ferromagnetic", "kind_of_order_is_decided_in_this_method": false}, "notes_on_the_results": {"notes": ["The plasma frequency is 3.00 eV along a, 2.31 along b and 2.20 along c, with a root mean square of 2.53.", "The resistivity times λ is 23.2 × 10⁻¹⁶ Ω m² along a, 35.0 along b and 43.5 along c, with a harmonic mean of 31.7.", "The mean plasma frequency is 1.86 eV for the majority spin and 1.72 eV for the minority spin, which add in squares. In these sums the two spins have 0.47 and 0.27 states per eV and atom, with root-mean-square velocities of 3.44 and 4.19 × 10⁵ m/s. With one relaxation time, the current's spin polarisation is 8%, in favour of the majority spin.", "The remaining notes are on the crystal's structure and ground state.", "The magnetic order is undecided, since no order with opposed spins was tried. DFT often gives a metal weak moments that the real one lacks, so this one's may not be real."]}, "run_times": {"this_property": ["r²SCAN single point with band energies, 5 runs (8 atoms, 336 k-points, spin-polarised): from 37 s (bands at 54 k-points) to 55 s (bands at 320 k-points) on 16 vCPUs (AMD EPYC), summing to 4.0 min.", "BoltzTraP2, band interpolation and Boltzmann transport, 3 runs (8 atoms): from 4 s (17 bands, 120 irreducible k-points) to 6 s (16 bands, 54 irreducible k-points) on 4 vCPUs (Intel Xeon), summing to 14 s.", "Together these used 64 vCPU-minutes."]}}